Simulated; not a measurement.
{"formula": "Sr2In2Sn", "space_group": "C2/m", "property": "plasma frequency and Fermi velocity", "method": {"name": "r²SCAN", "program": "The DFT code and BoltzTraP2 26.3.1", "known_error": "In our tests on 28 metals, its plasma frequencies missed the measured ones by 13% in the median and were mostly too high, most of all in the magnets Fe and FeSn, at 1.7 and 2.6 times the measured."}, "notes": ["BoltzTraP2 interpolated the bands from 481 irreducible k-points. The sums over the Fermi surface are at 300 K, without spin–orbit coupling. The plasma frequency is Drude's, unscreened. All electrons are taken to have one mean free path λ, which isn't calculated. Correlations that make electrons heavier are left out."], "structure": {"cell": {"a": 12.7, "b": 4.708, "c": 12.495, "beta": 115.97}, "sites": [["Sr", "4i", 0.0987, 0, 0.3953], ["Sr", "4i", 0.2889, 0, 0.8371], ["In", "4i", 0.0737, 0, 0.9432], ["In", "4i", 0.3767, 0, 0.3935], ["Sn", "4i", 0.4389, 0, 0.1918]], "relaxed_in": "r²SCAN", "starting_structure": "a calculated one from the Alexandria database"}, "values": {"plasma_frequency_eV": 2.59, "rms_fermi_velocity_1e5_m_per_s": 5.63, "resistivity_times_mean_free_path_1e-16_ohm_m2": 42.0, "lowest_plasma_frequency_eV": 1.19, "highest_plasma_frequency_eV": 3.68, "resistivity_times_mean_free_path_along_best_axis_1e-16_ohm_m2": 21.1, "resistivity_times_mean_free_path_along_worst_axis_1e-16_ohm_m2": 183}, "ground_state": {"method": "r²SCAN", "program": "dft", "energy_above_hull_meV_per_atom": 98, "magnetic_order": "none"}, "notes_on_the_results": {"notes": ["The plasma frequency is 3.68 eV along b, 2.30 at 10° from a and 1.19 at 10° from the normal to the ab plane, with a root mean square of 2.59. On their own k-mesh, these sums have 0.27 states per eV and atom at the Fermi level.", "The resistivity times λ is 21.1 × 10⁻¹⁶ Ω m² along b, 54.1 at 10° from a and 183 at 10° from the normal to the ab plane, with a harmonic mean of 42.0."]}, "run_times": {"this_property": ["r²SCAN single point with band energies, 5 runs (10 atoms, 162 k-points): from 10 s (bands at 69 k-points) to 40 s (bands at 320 k-points) on 16 vCPUs, summing to 1.7 min.", "BoltzTraP2, band interpolation and Boltzmann transport, 3 runs (10 atoms, 5 bands): from 3 s (69 irreducible k-points) to 4 s (481 irreducible k-points) on 4 vCPUs (AMD EPYC), summing to 11 s.", "Together these used 28 vCPU-minutes."]}}